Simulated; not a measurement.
{"formula": "Cs2GdScS4", "space_group": "P-3m1", "property": "refractive index and optical absorption", "method": {"name": "r²SCAN+rVV10 by independent particles, moved to HSE06's gap, without excitons, local fields, phonons or spin–orbit coupling", "program": "dft", "known_error": "We have no test on magnets, and in our tests on 54 other crystals with direct gaps over 1.2 eV, it missed the refractive index measured below the gap by 3% on average."}, "notes": ["In a magnet one shift for all transitions is crude, and those within an ion's own shell, which colour many such crystals, are missing. r²SCAN+rVV10 misplaces the f levels of Gd, so the transitions from or to them are unreliable.", "The onsets share the error of HSE06's gap. In our tests on 150 semiconductors to which it gave 1 to 4 eV, HSE06 missed the measured gap by 0.3 eV on average, and was up to about 1 eV too narrow in ionic ones.", "The remaining notes are on the crystal's structure and ground state.", "The gap in r²SCAN+rVV10 is typically 20 to 30% too narrow, by our tests.", "r²SCAN+rVV10 can choose the wrong magnetic order, or give one to a crystal that really has none."], "caution": "Some of these results are doubtful; see the notes after them.", "structure": {"cell": {"a": 3.981, "c": 15.936}, "sites": [["Cs", "2d", "1/3", "2/3", 0.2559], ["Gd", "1a", 0, 0, 0], ["Sc", "1b", 0, 0, 0.5], ["S", "2d", "1/3", "2/3", 0.584], ["S", "2d", "1/3", "2/3", 0.9039]], "relaxed_in": "r²SCAN+rVV10", "starting_structure": "a calculated one from the Open Quantum Materials Database"}, "values": {"refractive_index_at_long_wavelengths": 2.26, "electronic_permittivity": 5.09, "refractive_index_at_589_nm": 2.38, "refractive_index_at_589_nm_by_polarisation": {"across c": 2.42, "along c": 2.31}, "birefringence_at_long_wavelengths": 0.079, "birefringence_at_589_nm": 0.107, "abbe_number": 12, "onset_of_direct_absorption_at_1_per_μm_eV": 3.43, "onset_above_band_gap_eV": 0.56, "onset_of_direct_absorption_at_10_per_μm_eV": 3.55, "direct_absorption_at_589_nm_per_μm": 0, "efficiency_of_an_ideal_solar_cell_0.5_μm_thick_by_direct_absorption_percent": 1.8}, "ground_state": {"method": "r²SCAN+rVV10", "program": "dft", "energy_above_hull_meV_per_atom": 17, "magnetic_order": "antiferromagnetic"}, "notes_on_the_results": {"notes": ["Every transition is moved up by 0.64 eV, which makes the least direct gap 2.87 eV, as in HSE06. That is also its band gap.", "The transition across r²SCAN+rVV10's least direct gap is weak: its Kane energy 2|p|²/m is 0.06 eV, as a mean over polarisations (0.08 across c and 0.02 along c). That is summed over the 5 transitions within about 0.03 eV of the lowest. The first transition at that point whose mean Kane energy is 1 eV or more lies 0.68 eV higher.", "Direct absorption that is under 1 per μm, but can still matter in a thick piece, begins at the least direct gap of 2.87 eV.", "Some polarisation reaches 1 per μm at 3.37 eV, and at 3.46 eV all of them do, a spread of 0.10 eV. By axis, it is first reached at 3.42 eV across c and 3.46 eV along c.", "Up to 10 eV, the mean ε₂, smoothed by 0.1 eV, has peaks of 5.3 at 4.1 eV, 5.3 at 5.5 eV and 6.6 at 7.8 eV.", "Sunlight (AM1.5G) offers 2.6 mA/cm² above the band gap of 2.87 eV, of which a film 500 nm thick on a mirror, with no reflection at its front, absorbs 0.8. With only the radiative loss of a perfect absorber with that gap, a film's efficiency would be 1.8%.", "The order of its spins splits polarisations that the given structure makes alike, so the spread of the onsets is unsure, and the birefringence may owe something to that order."]}, "run_times": {"this_property": ["HSE06 single point with band energies (16 atoms, 18 k-points, bands at 6 k-points, spin-polarised): 3.6 min on 16 vCPUs (Intel Xeon).", "r²SCAN+rVV10 single point with independent-particle optics (16 atoms, 150 k-points, 184 bands, k·p interpolation between the k-points, spin-polarised): 3.2 min on 16 vCPUs (Intel Xeon).", "r²SCAN+rVV10 single point with independent-particle optics (16 atoms, 150 k-points, 1 k-point for the optics, 64 empty bands, spin-polarised): 3.0 min on 16 vCPUs (Intel Xeon).", "Together these used 2.6 vCPU-hours."]}}